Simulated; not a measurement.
{"formula": "C6H8N6O4", "space_group": "P-1", "property": "orbital make-up of the electronic states", "method": {"name": "r²SCAN+rVV10, with Löwdin's projections of the states", "program": "our DFT code", "known_error": "In our tests on 61 crystals, our DFT code and VASP agreed within 0.05 eV on a centre and 1 point on a share nine times in ten, but another choice of orbitals often changes a share by 10 to 60% of itself, and typically moves a centre by 0.1 eV, or by 0.3 for an early metal's d and 0.7 for a metal's p."}, "notes": ["Our DFT code projects the states on free atoms' orbitals, made orthogonal by Löwdin's method, and our own script averages over energy, so counts and shares are approximate.", "A shell's centre is the mean energy of the middle 80% of its filled states, over all its element's atoms, and its marks are the means around their 10% and 90% points. Its count includes its share of the bonds, so a formally empty shell has one too.", "Energies are from the valence-band top, and states are counted down to −12 eV. A shell may have gaps between its marks, so its centre is a mean and needn't be a level. Weight in a distant band can pull a mark far out, and the centre too.", "The shares of the highest filled and the lowest empty state are means over any states that are degenerate with them. Those within 0.3 eV can differ, since a flatter band nearby can outweigh that state.", "The rest of the states lies in shells that aren't named, such as most elements' outer s, or in no orbital, as between the atoms.", "The remaining notes are on the crystal's structure and ground state.", "In a crystal of molecules, the gap in r²SCAN+rVV10 was typically 35 to 45% narrower than by G₀W₀ in our tests."], "caution": "Some of these results are doubtful; see the notes after them.", "values": {"filled_shells": {"C 2p": {"electrons_per_atom": 2.3, "centre_eV": -5.93, "lower_mark_eV": -9.8, "upper_mark_eV": -1.7}, "H 1s": {"electrons_per_atom": 0.6, "centre_eV": -6.81, "lower_mark_eV": -10.4, "upper_mark_eV": -3.7}, "O 2p": {"electrons_per_atom": 4.5, "centre_eV": -3.13, "lower_mark_eV": -8.0, "upper_mark_eV": -0.6}, "N 2p": {"electrons_per_atom": 3.2, "centre_eV": -5.81, "lower_mark_eV": -10.1, "upper_mark_eV": -1.4}}, "shares_within_0.3_eV_of_the_valence_band_top_percent": {"O 2p": 52, "N 2p": 25, "C 2p": 21, "H 1s": 1, "the rest": 1}, "shares_within_0.3_eV_of_the_conduction_band_bottom_percent": {"C 2p": 55, "N 2p": 25, "O 2p": 13, "H 1s": 1, "the rest": 5}, "shares_of_the_highest_filled_state_percent": {"N 2p": 49, "C 2p": 38, "O 2p": 11, "H 1s": 1, "the rest": 1}, "shares_of_the_lowest_empty_state_percent": {"C 2p": 55, "N 2p": 24, "O 2p": 12, "H 1s": 1, "the rest": 7}}, "structure": {"cell": {"a": 6.297, "b": 6.579, "c": 10.758, "alpha": 87.3, "beta": 91.26, "gamma": 71.95}, "sites": [["C", "2i", 0.0045, 0.1585, 0.309], ["C", "2i", 0.0712, 0.281, 0.8611], ["C", "2i", 0.1028, 0.993, 0.7097], ["C", "2i", 0.155, 0.9688, 0.1518], ["C", "2i", 0.1959, 0.7107, 0.5282], ["C", "2i", 0.2742, 0.0076, 0.6302], ["H", "2i", 0.0491, 0.6465, 0.0701], ["H", "2i", 0.0733, 0.3973, 0.7863], ["H", "2i", 0.1579, 0.4773, 0.422], ["H", "2i", 0.2391, 0.2161, 0.903], ["H", "2i", 0.2642, 0.9093, 0.0758], ["H", "2i", 0.2722, 0.2211, 0.2104], ["H", "2i", 0.3639, 0.5877, 0.3728], ["H", "2i", 0.4305, 0.8583, 0.4766], ["O", "2i", 0.3003, 0.5965, 0.9089], ["O", "2i", 0.384, 0.1344, 0.633], ["O", "2i", 0.4261, 0.398, 0.21], ["O", "2i", 0.4717, 0.8332, 0.9312], ["N", "2i", 0.0049, 0.1082, 0.8089], ["N", "2i", 0.0345, 0.6982, 0.6035], ["N", "2i", 0.1637, 0.1304, 0.2216], ["N", "2i", 0.2503, 0.5784, 0.4359], ["N", "2i", 0.3087, 0.8565, 0.5403], ["N", "2i", 0.4465, 0.6761, 0.8784]], "relaxed_in": "r²SCAN+rVV10", "starting_structure": "a measured one from the Crystallography Open Database"}, "ground_state": {"method": "r²SCAN+rVV10", "program": "our DFT code", "energy_above_hull_meV_per_atom": 275, "magnetic_order": "none"}, "notes_on_the_results": {"notes": ["What a shell has below the lowest energy that is counted, as in the 2s bands of N, O and F, is left out, so its count can be short. That limit may run through a band here, so the marks and centres of H 1s and N 2p may depend on it."]}, "run_times": {"this_property": ["Our DFT code, r²SCAN+rVV10 single point with density of states (48 atoms, 60 k-points, 540-point k-mesh for the density of states): 1.9 min on 16 vCPUs (AMD EPYC)."]}}